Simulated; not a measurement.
{"formula": "CaFe2(P2O7)2", "space_group": "P-1", "property": "band gap and magnetic moments under pressure", "method": {"name": "r²SCAN+U (U = 2.5 eV on Fe), from cells of slightly less and more volume with the shape and atoms relaxed, at 0 K", "program": "dft", "known_error": "In our tests of r²SCAN on nine mostly stiff crystals without moments, the gap's dE/d ln V was on average 1.0 eV from the measured one and its dE/dP 7 meV per GPa, though a soft crystal's error per GPa can be many times that, and those tests say nothing of a magnet's slopes."}, "notes": ["The remaining notes are on the crystal's structure and ground state.", "In our tests on oxides, the gap in r²SCAN with a U missed measured ones by 0.5 eV on average, and was about as often too wide as too narrow.", "r²SCAN+U can choose the wrong magnetic order, or give one to a crystal that really has none."], "caution": "Some of these results are doubtful; see the notes after them.", "values": {"gap_slope_with_pressure_meV_per_GPa": null, "gap_slope_with_log_volume_eV": null, "least_direct_gap_slope_with_log_volume_eV": null, "log_moment_slope_with_log_volume": 0.0, "hydrostatic_bulk_modulus_GPa": 70.7}, "structure": {"cell": {"a": 4.794, "b": 7.06, "c": 7.817, "alpha": 89.41, "beta": 88.05, "gamma": 72.41}, "sites": [["Ca", "1a", 0, 0, 0], ["Fe", "1b", 0, 0, 0.5], ["Fe", "1e", 0.5, 0.5, 0], ["P", "2i", 0.0408, 0.3802, 0.2452], ["P", "2i", 0.3852, 0.2189, 0.7112], ["O", "2i", 0.0912, 0.2039, 0.3612], ["O", "2i", 0.1014, 0.6604, 0.9191], ["O", "2i", 0.1842, 0.0863, 0.7224], ["O", "2i", 0.1885, 0.438, 0.6615], ["O", "2i", 0.3188, 0.4331, 0.2076], ["O", "2i", 0.385, 0.8276, 0.4295], ["O", "2i", 0.5071, 0.2289, 0.8902]], "relaxed_in": "r²SCAN+U (U = 2.5 eV on Fe)", "starting_structure": "a guess, made by putting other elements into another crystal's structure, and relaxing or resizing it with learned potentials"}, "ground_state": {"method": "r²SCAN+U", "program": "dft", "energy_above_hull_meV_per_atom": 0, "band_gap_eV": 2.72, "magnetic_order": "ferrimagnetic"}, "notes_on_the_results": {"notes": ["With 2% less and more volume (steps of 0.02 in ln V), and the shape and atoms relaxed, in the same magnetic order, the pressure changes by +1.48 and −1.35 GPa, which is a bulk modulus of 70.7 GPa. Each 1% of volume changes a by 0.34%, b by 0.11% and c by 0.44%, and the angles too.", "The r²SCAN+U gap changes by −7 meV when squeezed and by −29 meV when stretched. Those make no single slope. The squeezed side alone gives a dE/d ln V of 0.36 eV and the stretched side −1.47, and neither counts as a result.", "The least direct gap changes by +9 meV when squeezed and by −17 meV when stretched. Those make no single slope. The squeezed side alone gives a dE/d ln V of −0.45 eV and the stretched side −0.85, and neither counts as a result.", "The integral of the spin density's size, which is 0.47 μB per atom, changes by −0.01% when squeezed and by +0.01% when stretched, so d ln m/d ln V is 0.00.", "The remaining notes are on the crystal's structure and ground state.", "Its opposed Fe moments are equal, as in an antiferromagnet, and it counts as ferrimagnetic only because no symmetry relates their sites."]}, "run_times": {"this_property": ["r²SCAN+U relaxation in a fixed cell, 9 runs (21 atoms, 160 k-points, spin-polarised): from 55 s (5 steps) to 1.9 min (6 steps) on 16 vCPUs (AMD EPYC), summing to 11 min.", "r²SCAN+U single point with band energies, 3 runs (21 atoms, 160 k-points, spin-polarised): from 29 s to 36 s (both of those: bands at 63 k-points) on 16 vCPUs (AMD EPYC), summing to 97 s.", "Together these used 3.5 vCPU-hours."]}}